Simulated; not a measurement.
{"formula": "Na4LiPa3S8", "space_group": "R-3m", "property": "plasma frequency and Fermi velocity", "method": {"name": "r²SCAN", "program": "The DFT code and BoltzTraP2 26.3.1", "known_error": "In our tests on 28 metals, its plasma frequencies missed the measured ones by 13% in the median and were mostly too high, most of all in the magnets Fe and FeSn, at 1.7 and 2.6 times the measured."}, "notes": ["BoltzTraP2 interpolated the bands from 189 irreducible k-points. The sums over the Fermi surface are at 300 K, without spin–orbit coupling. The plasma frequency is Drude's, unscreened. All electrons are taken to have one mean free path λ, which isn't calculated. Correlations that make electrons heavier are left out.", "In reality an actinide's 5f bands are much changed by spin–orbit coupling and by correlation, which are left out, so these figures are only a rough guide wherever those bands reach the Fermi level.", "These are the figures of the magnetic order that is given, and can change much with that order.", "The remaining notes are on the crystal's structure and ground state.", "Few compounds of Pa have been made, so a missing competing phase is likelier than usual.", "A partly filled 5f shell has several states in r²SCAN, and a calculation can end in one that is up to 0.1 eV per atom above the lowest, with another gap and another ranking of the magnetic orders.", "r²SCAN puts the filled 5f levels of protactinium too high and the empty ones too low, which can close a gap, and then makes its magnetic order unreliable.", "r²SCAN can give a metal moments that are too large, or that the real one lacks, and can choose the wrong order."], "caution": "The crystal's structure or ground state is in some doubt; see the notes after the results.", "structure": {"cell": {"a": 7.968, "c": 19.954}, "sites": [["Na", "3a", 0, 0, 0], ["Na", "9e", 0.5, 0, 0], ["Li", "3b", 0, 0, 0.5], ["Pa", "9d", 0.5, 0, 0.5], ["S", "6c", 0, 0, 0.2445], ["S", "18h", 0.1643, 0.8357, 0.0903]], "relaxed_in": "r²SCAN", "starting_structure": "a calculated one from the Alexandria database"}, "values": {"plasma_frequency_eV": 0.84, "rms_fermi_velocity_1e5_m_per_s": 1.26, "resistivity_times_mean_free_path_1e-16_ohm_m2": 96.7, "lowest_plasma_frequency_eV": 0.67, "highest_plasma_frequency_eV": 0.92, "resistivity_times_mean_free_path_along_best_axis_1e-16_ohm_m2": 83.0, "resistivity_times_mean_free_path_along_worst_axis_1e-16_ohm_m2": 144, "spin_polarisation_of_current_percent": 100}, "ground_state": {"method": "r²SCAN", "program": "dft", "energy_above_hull_meV_per_atom": 39, "magnetic_order": "ferromagnetic"}, "notes_on_the_results": {"notes": ["The plasma frequency is 0.92 eV in the ab plane and 0.67 along c, with a root mean square of 0.84.", "The resistivity times λ is 83.0 × 10⁻¹⁶ Ω m² in the ab plane and 144 along c, with a harmonic mean of 96.7.", "The mean plasma frequency is 0.84 eV for the majority spin and 0.00 eV for the minority spin, which add in squares. In these sums the two spins have 0.39 and 0.00 states per eV and atom. With one relaxation time, the current's spin polarisation is 100%, in favour of the majority spin.", "The remaining notes are on the crystal's structure and ground state.", "The ground state's moments on protactinium are the spins alone, without the orbital moments that spin–orbit coupling brings. The real moments on protactinium, and their order, may be quite different, or they may vanish."]}, "run_times": {"this_property": ["r²SCAN single point with band energies, 5 runs (16 atoms, 700 k-points, spin-polarised): from 36 s (bands at 32 k-points) to 3.5 min (bands at 320 k-points) on 16 vCPUs (Intel Xeon), summing to 9.3 min.", "BoltzTraP2, band interpolation and Boltzmann transport, 3 runs (16 atoms, 7 bands): from 3 s (32 irreducible k-points) to 3 s (189 irreducible k-points) on 4 vCPUs (Intel Xeon), summing to 9 s.", "Together these used 2.5 vCPU-hours."]}}